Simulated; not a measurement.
{"formula": "CdZnSe2", "space_group": "R3m", "property": "spin–orbit splittings at the band edges", "method": {"name": "r²SCAN with spin–orbit coupling", "program": "dft", "known_error": "In our tests on 11 semiconductors with no atom heavier than tellurium, r²SCAN's split-off energies were typically 5% under the measured ones (in Carrier and Wei, arXiv:cond-mat/0403409), while its gaps are usually too narrow, and its spin splittings have had only one test against measurement (Sakano et al., arXiv:1205.3005)."}, "notes": ["The bands, and so the gap, were made self-consistent with spin–orbit coupling, with no atom moved.", "The remaining notes are on the crystal's structure and ground state.", "The gap in r²SCAN+rVV10 is typically 20 to 30% too narrow, by our tests."], "structure": {"cell": {"a": 4.135, "c": 20.51}, "sites": [["Cd", "3a", 0, 0, 0], ["Zn", "3a", 0, 0, 0.4974], ["Se", "3a", 0, 0, 0.1282], ["Se", "3a", 0, 0, 0.6161]], "relaxed_in": "r²SCAN+rVV10", "starting_structure": "a calculated one from the Materials Project"}, "values": {"r²SCAN_gap_without_the_coupling_eV": 1.23, "r²SCAN_gap_with_the_coupling_eV": 1.11, "valence_top_at": "Γ", "conduction_bottom_at": "Γ", "valence_split_off_energy_eV": 0.35, "valence_spin_splitting_meV": 0, "valence_spin_splitting_coefficient_α_eV_Å": "under 0.05", "conduction_spin_splitting_meV": 0, "conduction_spin_splitting_coefficient_α_eV_Å": 0.07}, "measured": ["Measured on ZnCdSe2 (alloy, F-43m): band gap 2.1 eV (experimental value quoted from Adachi's 2009 compilation)."], "ground_state": {"method": "r²SCAN+rVV10", "program": "dft", "energy_above_hull_meV_per_atom": 27, "magnetic_order": "none"}, "notes_on_the_results": {"notes": ["Without the coupling, the valence edge at Γ has three levels within 201 meV. With it, the second pair of levels there lies 117 meV lower than the first, and the third 452 meV lower. That fits one threefold level which the crystal field has split, with a split-off energy of 351 meV, though the levels' orbitals weren't examined.", "Without the coupling, the conduction edge isn't a threefold level that lies clear of the other bands, so it gets no split-off energy.", "Spins at the valence edge: the band's two branches lie within 1 meV of each other. Near Γ they have no splitting that is linear in k, or one with a coefficient under 0.05 eV Å.", "Spins at the conduction edge: the band's two branches lie within 1 meV of each other. Near Γ they part by 2αk, with a linear coefficient α of 0.07 eV Å across [0 0 1] and next to nothing along it. The spins circle round the point at right angles to k, in Rashba's pattern. Their component along any one axis makes up at most 50% of their squared length, with each direction of k weighted by its splitting squared. By the same measure, Rashba's pattern makes up 100%.", "The remaining notes are on the crystal's structure and ground state.", "Another structure of this formula, one built by analogy in space group I-42d, lies 23 meV per atom below the crystal."]}, "run_times": {"this_property": ["r²SCAN single point, 2 runs (4 atoms): 5 s (108 k-points) and 7 s (392 k-points) on 4 vCPUs (AMD EPYC).", "r²SCAN single point with band energies, 2 runs (4 atoms, 108 k-points): 4 s (bands at 3 k-points) and 7 s (bands at 68 k-points) on 4 vCPUs (AMD EPYC).", "r²SCAN+SOC single point with band energies (4 atoms, 108 k-points, with a search for the band edges over many further k-points): 10 s on 16 vCPUs (AMD EPYC).", "Together these used 4.2 vCPU-minutes."]}}